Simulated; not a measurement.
{"formula": "SnV2(P2O7)2", "space_group": "P1", "property": "Mössbauer parameters", "of": {"nucleus": "119Sn"}, "method": {"name": "r²SCAN", "program": "dft", "known_error": "In our tests its isomer shifts missed 27 measured ones by 0.12 mm/s on average, and its splittings were typically a quarter off, and too large for tin(II)."}, "notes": ["The parameters are for atoms at rest. Velocities are for the γ ray of 23.87 keV. They are calculated without the U, on the structure and in the magnetic order that r²SCAN+U gave. The splitting has the sign of eQVzz, for the excited level's tabulated quadrupole moment Q of −132 mb (Stone, IAEA, INDC(NDS)-0833, 2021).", "The hyperfine field rests on the calculated magnetic order, leaves out its orbital and dipolar parts, and isn't given as a value. At Sb in Pd₂MnSb it was 15% too large (Phys. Rev. C 13, OSTI 7362589).", "The isomer shift is against CaSnO₃ or SnO₂, from the density at the nucleus by a straight line that is fitted to the measured shifts of 27 sites. How well it ranks similar crystals hasn't been tested.", "Spin–orbit coupling is left out, which can move the gradients at and beside Sn. In our tests it moved some heavy elements' by next to nothing, and Bi's in Bi₂Se₃ by over half.", "The gradients are those of the magnetic state, whose order, uneven filling of the orbitals or slight distortion can give a site a gradient or an asymmetry that the structure's symmetry forbids.", "Where the asymmetry is near 1, the signs and Vzz's axis say little.", "The remaining notes are on the crystal's structure and ground state.", "In our tests on oxides, the gap in r²SCAN with a U missed measured ones by 0.5 eV on average, and was about as often too wide as too narrow.", "r²SCAN+U can choose the wrong magnetic order, or give one to a crystal that really has none."], "caution": "The crystal's structure or ground state is in some doubt; see the notes after the results.", "values": {"sites": {"Sn": {"isomer_shift_mm_per_s": 4.43, "quadrupole_splitting_mm_per_s": 0.83, "Vzz_1e21_V_per_m2": 8.7, "asymmetry": 0.99, "contact_hyperfine_field_T": null}}}, "structure": {"cell": {"a": 4.834, "b": 7.132, "c": 7.91, "alpha": 89.75, "beta": 86.56, "gamma": 74.26}, "sites": [["Sn", "1a", 0.0287, -0.0023, -0.0065], ["V", "1a", 0.1005, 0.9628, 0.5087], ["V", "1a", 0.595, 0.4747, 0.0115], ["P", "1a", 0.0837, 0.5801, 0.7632], ["P", "1a", 0.1197, 0.3499, 0.2617], ["P", "1a", 0.4781, 0.1932, 0.7146], ["P", "1a", 0.7207, 0.7398, 0.3056], ["O", "1a", 0.0185, 0.7581, 0.6554], ["O", "1a", 0.1777, 0.1747, 0.3723], ["O", "1a", 0.2318, 0.6178, 0.9211], ["O", "1a", 0.2618, 0.0702, 0.7256], ["O", "1a", 0.3114, 0.4086, 0.6598], ["O", "1a", 0.389, 0.4107, 0.2142], ["O", "1a", 0.4803, 0.7962, 0.441], ["O", "1a", 0.5834, 0.2081, 0.8945], ["O", "1a", 0.6299, 0.7234, 0.1256], ["O", "1a", 0.7154, 0.1274, 0.5808], ["O", "1a", 0.819, 0.5119, 0.8071], ["O", "1a", 0.8959, 0.5236, 0.3615], ["O", "1a", 0.9256, 0.8697, 0.3032], ["O", "1a", 0.9679, 0.3103, 0.1021]], "relaxed_in": "r²SCAN+U (U = 1 eV on V)", "starting_structure": "a guess, made by putting other elements into another crystal's structure, and relaxing or resizing it with learned potentials"}, "ground_state": {"method": "r²SCAN+U", "program": "dft", "energy_above_hull_meV_per_atom": 0, "magnetic_order": "ferromagnetic", "kind_of_order_is_decided_in_this_method": false}, "notes_on_the_results": {"notes": ["At Sn the asymmetry is so near 1 that the quadrupole splitting and Vzz have no sign.", "At Sn the calculation gives a contact hyperfine field of +1.6 T, counted as positive along the crystal's net spin moment.", "By Löwdin's projections, Sn's valence shell holds 1.93 s and 0.96 p electrons, of which the p orbital along the axis of Vzz holds 0.38 electrons, and the two across it 0.29 each on average. These counts move charge from anions to cations, so they compare only between sites with like neighbours, and to about 0.03 electron. In our tests an imbalance of under 0.2 electron followed the gradient poorly. In a few test crystals an s electron was worth about +3.6 mm/s of shift, and a p electron −0.4.", "The remaining notes are on the crystal's structure and ground state.", "The magnetic order is undecided, since the lowest states are too close to rank with confidence.", "The gap depends on the order: in r²SCAN+U and on the same k-points, another state, with opposed spins and no net moment, has a gap that is 0.14 eV wider.", "The electrons with a U may settle in several states, and this is the lowest that a search found in this cell."]}, "run_times": {"this_property": ["r²SCAN single point, 3 runs (21 atoms, spin-polarised): from 25 s (40 k-points) to 1.7 min (160 k-points) on 16 vCPUs (AMD EPYC), summing to 3.6 min.", "r²SCAN single point with electric field gradients (21 atoms, 160 k-points, spin-polarised): 74 s on 16 vCPUs (AMD EPYC).", "Together these used 78 vCPU-minutes."]}}